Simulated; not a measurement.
{"material": "amorphous SiO₂/largely crystalline HfO₂ with an oxide layer of 50% Ag and 50% Ba", "family": "dipole layers between amorphous silica and largely crystalline hafnia", "design": {"dopant": "Ag", "codopant": "Ba", "share": 50}, "added_cations_1e14_per_cm2": {"Ag": 3.63, "Ba": 3.63}, "method": "Learned potentials made this structure. NEP89 quenched the two films, and PET-MAD relaxed them, and then, with every mass set to 25 u, melted the middle of the stack at 5000 K, held it at 3200 K for 4.5 ps, cooled it to 1400 K in 9 ps and then to 100 K, and relaxed it. r²SCAN at 500 eV (PAW, Γ point, dipole correction) then relaxed it for up to 12 steps, towards 0.12 eV/Å. Atoms tagged 0 stayed where the potentials put them, and those tagged 2 moved as one body. The undoped stacks' and crystalline oxides' values were calculated beforehand in the DFT code, with the same PAW files. A threshold shift is the vacuum step of a blank, which is the same stack with a layer of HfO₂, less this stack's.", "check_against_measurements": "This method missed its check: for six elements, differences between mean shifts were 0.32 V off, where 0.25 was allowed and predicting no change gives 0.44. That supports a large change's direction, and not its size. The other quantities are unchecked. No measured shift was compared for Ag. No measured shift was compared for Ba.", "limits": "There is no silicon channel, gate metal or fixed charge, and the layer was put at the interface by hand. The potentials have no explicit long-range electrostatics. PET-MAD's energies favour large dipoles more than r²SCAN's do, so it probably exaggerates differences between layers. The slab's free faces can set its gap. The melt's height is fixed by an assumed volume for each oxide, which the added thickness mostly repeats.", "note": "This is one small glass. Its step scatters from glass to glass by 0.6 to 1.2 V, depending on the layer, so only the mean of many is a prediction. A state's shares are as the DFT code divides it among the atoms, and another division would give other shares.", "zero_of_the_shifts": "The blank only adds HfO₂ to HfO₂, which should shift nothing, yet its vacuum step lies 0.26 ± 0.05 V from that of the stack with no layer, for an unknown cause. So the zero of these shifts is unsure by about that much, and those from the blank were mostly more negative than the measured ones.", "threshold_shift_of_all_cells_V": {"mean": -1.157, "standard_error": 0.089, "cells": 121, "mean_from_the_stack_with_no_layer": -0.899}, "r2SCAN": {"vacuum_step_hafnia_less_silica_eV": -1.54, "slab_gap_eV": 2.673, "highest_filled_state_shares": {"O": 0.47, "Si": 0.01, "Hf": 0.02, "Ag": 0.48, "Ba": 0.02}, "lowest_empty_state_shares": {"O": 0.39, "Si": 0.02, "Hf": 0.04, "Ag": 0.52, "Ba": 0.02}, "threshold_shift_V": -0.383, "largest_force_left_eV_per_angstrom": 0.57, "dopants": {"Ag": {"effective_coordination_number": 2.53, "oxygen_bond_angstrom": 2.22, "share_of_its_oxygens_on_Si": 0.4, "share_of_its_oxygens_on_Hf": 0.6}, "Ba": {"effective_coordination_number": 5.86, "oxygen_bond_angstrom": 2.732, "share_of_its_oxygens_on_Si": 0.29, "share_of_its_oxygens_on_Hf": 0.71}}, "Si_O_Si_bridges": 46, "oxygens_on_one_Si": 4, "O_O_bonds": 0}, "structure_from_the_learned_potentials": {"cell_angstrom": [10.5, 10.5, 29.0], "elements": "O O O O O Si O Si O O O O Si O Si O Si O Si O O O O Si O Si Si Si O Si O O O Si O Si Si O Si Si O O Si O O Si O Si O O O O O O O Si Si O O O O Si O O O O O O Si O O Si O O O O Hf O Hf Hf Hf Hf O O O O O O O Hf O O O O O O Hf O Hf Hf O O O O O O Hf O O O O Hf O Hf O O O Hf O Hf O O O O Hf O O O O O Hf Hf Hf O O Hf Hf O O Hf O Hf Hf Hf Ag O Ba Ag O Ag Ba Ag O O Ba O Ba O", "tags": "11101000101010011001111111101001000111111101001000110011101000000100001011211122222121222121112122121111212211212121222222112212221211111211211211111111111111", "positions_angstrom": [[3.998, 1.972, 10.111], [2.541, 7.806, 9.999], [5.114, 7.598, 10.234], [7.817, 4.798, 7.999], [0.459, 4.452, 12.001], [1.522, 1.25, 6.248], [5.402, 3.393, 7.742], [4.64, 0.647, 6.379], [6.148, 9.861, 13.14], [2.52, 8.545, 5.428], [4.038, 4.658, 9.784], [1.077, 5.396, 6.729], [4.375, 0.554, 9.418], [9.558, 6.74, 7.96], [8.636, 4.002, 6.843], [9.489, 1.068, 9.436], [3.731, 7.631, 11.08], [3.071, 0.876, 6.134], [10.462, 2.067, 8.602], [3.868, 8.893, 12.145], [0.737, 8.74, 13.402], [7.536, 6.922, 9.49], [4.265, 1.02, 12.567], [9.599, 5.403, 11.863], [10.199, 1.833, 11.89], [9.929, 8.585, 12.473], [4.991, 10.127, 12.063], [1.106, 8.886, 6.145], [8.648, 4.837, 13.023], [4.436, 5.568, 5.747], [0.708, 10.421, 5.685], [0.715, 2.974, 9.754], [4.964, 9.688, 5.746], [10.241, 6.297, 6.541], [1.336, 2.779, 5.642], [7.092, 8.519, 13.424], [4.586, 4.97, 11.271], [7.797, 0.985, 11.636], [3.71, 2.282, 11.674], [9.231, 0.742, 11.05], [3.652, 6.195, 11.857], [9.222, 5.155, 10.27], [2.011, 4.146, 6.275], [9.846, 9.71, 11.298], [1.316, 8.785, 7.772], [4.153, 4.334, 8.227], [2.169, 2.526, 11.972], [5.995, 3.208, 6.218], [0.04, 7.7, 5.763], [4.352, 5.691, 7.368], [9.893, 7.019, 11.981], [8.676, 8.961, 13.516], [7.597, 3.036, 6.112], [9.241, 5.176, 5.873], [2.991, 10.226, 9.31], [0.728, 2.971, 11.368], [6.52, 6.941, 10.71], [9.753, 3.099, 7.584], [7.049, 7.722, 11.999], [5.626, 4.54, 5.353], [3.855, 8.33, 7.667], [4.02, 8.399, 6.037], [4.667, 7.1, 5.301], [5.421, 1.825, 5.614], [1.115, 1.322, 7.793], [5.352, 10.322, 10.499], [2.792, 3.655, 7.628], [5.012, 0.698, 7.964], [2.661, 8.774, 8.689], [3.067, 4.83, 5.233], [6.132, 5.427, 11.215], [8.626, 5.834, 8.929], [4.029, 0.477, 18.064], [2.185, 3.102, 19.276], [2.281, 2.025, 23.766], [9.206, 2.102, 16.283], [4.025, 9.51, 19.557], [3.67, 5.609, 17.999], [7.531, 8.422, 23.339], [2.279, 5.836, 22.244], [0.53, 8.424, 23.341], [0.531, 3.172, 23.341], [7.531, 6.949, 21.951], [5.727, 0.46, 20.074], [0.53, 9.674, 21.756], [2.058, 0.222, 16.046], [0.531, 1.701, 21.951], [5.782, 7.277, 23.765], [0.531, 4.424, 21.758], [3.673, 4.443, 16.319], [9.278, 9.716, 23.712], [2.357, 5.52, 15.385], [2.331, 5.625, 20.155], [3.581, 8.324, 17.897], [9.28, 2.025, 23.765], [9.583, 3.159, 19.28], [4.031, 8.422, 23.342], [7.53, 1.7, 21.951], [5.77, 1.537, 17.837], [5.78, 5.836, 22.243], [5.788, 5.148, 20.029], [2.292, 8.356, 20.102], [7.216, 2.682, 18.707], [8.342, 8.243, 18.634], [2.28, 7.276, 23.767], [0.525, 8.243, 18.258], [5.78, 0.587, 22.24], [9.28, 7.275, 23.766], [5.713, 8.416, 19.547], [7.45, 0.225, 17.932], [4.028, 4.422, 21.76], [0.634, 9.734, 19.67], [7.53, 9.673, 21.755], [2.226, 7.086, 18.571], [4.028, 9.672, 21.758], [4.569, 3.184, 18.061], [2.278, 9.717, 23.715], [2.28, 0.587, 22.242], [0.531, 6.95, 21.952], [9.28, 0.588, 22.24], [5.78, 2.026, 23.766], [5.78, 4.468, 23.717], [9.254, 0.16, 20.085], [9.347, 5.635, 20.12], [7.53, 3.172, 23.341], [4.031, 1.7, 21.952], [0.693, 5.533, 18.096], [4.03, 6.949, 21.955], [7.528, 4.423, 21.758], [2.277, 4.467, 23.718], [7.67, 4.428, 19.557], [9.281, 5.836, 22.242], [7.328, 9.586, 19.653], [0.376, 0.631, 18.118], [9.64, 6.902, 16.129], [2.246, 1.402, 17.679], [3.941, 4.33, 19.572], [9.28, 4.466, 23.714], [2.247, 0.392, 20.0], [8.989, 1.606, 18.118], [5.781, 9.718, 23.714], [0.638, 4.3, 19.679], [9.434, 6.722, 18.02], [4.03, 3.172, 23.342], [2.662, 9.683, 14.203], [7.848, 5.456, 17.911], [0.01, 4.418, 15.482], [6.909, 5.403, 14.202], [6.593, 7.778, 14.71], [1.704, 7.058, 14.241], [5.906, 7.157, 17.102], [3.972, 1.193, 15.292], [5.934, 1.684, 15.91], [4.526, 3.608, 12.148], [10.187, 9.446, 15.876], [5.329, 4.938, 15.525], [7.457, 2.15, 13.835], [2.27, 2.934, 16.421]]}, "structure_after_r2SCAN": {"cell_angstrom": [10.5, 10.5, 29.0], "elements": "O O O O O Si O Si O O O O Si O Si O Si O Si O O O O Si O Si Si Si O Si O O O Si O Si Si O Si Si O O Si O O Si O Si O O O O O O O Si Si O O O O Si O O O O O O Si O O Si O O O O Hf O Hf Hf Hf Hf O O O O O O O Hf O O O O O O Hf O Hf Hf O O O O O O Hf O O O O Hf O Hf O O O Hf O Hf O O O O Hf O O O O O Hf Hf Hf O O Hf Hf O O Hf O Hf Hf Hf Ag O Ba Ag O Ag Ba Ag O O Ba O Ba O", "tags": "11101000101010011001111111101001000111111101001000110011101000000100001011211122222121222121112122121111212211212121222222112212221211111211211211111111111111", "positions_angstrom": [[3.992, 1.978, 10.067], [2.54, 7.803, 9.996], [5.096, 7.542, 10.155], [7.817, 4.798, 7.999], [0.531, 4.465, 11.94], [1.522, 1.25, 6.248], [5.402, 3.393, 7.742], [4.64, 0.647, 6.379], [6.186, 9.909, 13.064], [2.52, 8.545, 5.428], [4.046, 4.646, 9.781], [1.077, 5.396, 6.729], [4.368, 0.547, 9.404], [9.558, 6.74, 7.96], [8.636, 4.002, 6.843], [9.457, 1.091, 9.384], [3.745, 7.604, 11.058], [3.071, 0.876, 6.134], [10.462, 2.067, 8.602], [3.952, 8.826, 12.132], [0.826, 8.842, 13.186], [7.546, 6.918, 9.465], [4.226, 0.977, 12.48], [9.687, 5.433, 11.77], [10.182, 1.837, 11.842], [9.985, 8.607, 12.341], [4.99, 10.098, 12.018], [1.106, 8.886, 6.145], [8.768, 4.888, 12.953], [4.436, 5.568, 5.747], [0.708, 10.421, 5.685], [0.745, 2.962, 9.731], [4.964, 9.688, 5.746], [10.241, 6.297, 6.541], [1.336, 2.779, 5.642], [7.118, 8.564, 13.317], [4.609, 4.953, 11.259], [7.774, 0.991, 11.54], [3.71, 2.269, 11.629], [9.21, 0.746, 10.981], [3.674, 6.17, 11.84], [9.258, 5.115, 10.216], [2.011, 4.146, 6.275], [9.812, 9.715, 11.164], [1.316, 8.785, 7.772], [4.153, 4.334, 8.227], [2.177, 2.516, 11.961], [5.995, 3.208, 6.218], [0.04, 7.7, 5.763], [4.352, 5.691, 7.368], [9.969, 7.045, 11.824], [8.717, 8.934, 13.394], [7.597, 3.036, 6.112], [9.241, 5.176, 5.873], [2.977, 10.233, 9.296], [0.746, 2.953, 11.336], [6.509, 6.94, 10.66], [9.753, 3.099, 7.584], [7.06, 7.767, 11.897], [5.626, 4.54, 5.353], [3.855, 8.33, 7.667], [4.02, 8.399, 6.037], [4.667, 7.1, 5.301], [5.421, 1.825, 5.614], [1.115, 1.322, 7.793], [5.347, 10.294, 10.454], [2.792, 3.655, 7.628], [5.012, 0.698, 7.964], [2.661, 8.774, 8.689], [3.067, 4.83, 5.233], [6.153, 5.424, 11.192], [8.626, 5.834, 8.929], [4.219, 0.343, 17.702], [2.294, 3.059, 18.898], [2.455, 1.93, 23.354], [9.333, 1.988, 15.922], [4.205, 9.412, 19.168], [3.813, 5.522, 17.629], [7.704, 8.328, 22.927], [2.453, 5.741, 21.832], [0.704, 8.329, 22.93], [0.704, 3.077, 22.929], [7.705, 6.854, 21.539], [5.908, 0.351, 19.67], [0.704, 9.579, 21.345], [2.241, 0.097, 15.852], [0.705, 1.606, 21.54], [5.955, 7.182, 23.353], [0.705, 4.329, 21.347], [3.729, 4.403, 15.93], [9.452, 9.622, 23.301], [2.467, 5.602, 15.06], [2.481, 5.557, 19.751], [3.744, 8.222, 17.446], [9.453, 1.93, 23.353], [9.711, 3.091, 18.934], [4.205, 8.327, 22.93], [7.703, 1.605, 21.539], [5.917, 1.424, 17.443], [5.953, 5.741, 21.831], [5.955, 5.051, 19.575], [2.471, 8.283, 19.671], [7.347, 2.613, 18.296], [8.396, 8.114, 18.168], [2.454, 7.181, 23.356], [0.647, 8.198, 17.883], [5.953, 0.492, 21.829], [9.454, 7.18, 23.355], [5.864, 8.309, 19.199], [7.618, 0.147, 17.548], [4.202, 4.327, 21.348], [0.821, 9.698, 19.263], [7.704, 9.578, 21.344], [2.364, 7.012, 18.154], [4.202, 9.577, 21.346], [4.595, 3.01, 17.677], [2.452, 9.622, 23.304], [2.453, 0.492, 21.83], [0.704, 6.855, 21.54], [9.454, 0.493, 21.828], [5.954, 1.932, 23.354], [5.953, 4.373, 23.306], [9.408, 0.037, 19.669], [9.52, 5.587, 19.714], [7.704, 3.077, 22.93], [4.204, 1.605, 21.54], [0.852, 5.48, 17.677], [4.204, 6.854, 21.543], [7.702, 4.328, 21.346], [2.451, 4.372, 23.306], [7.862, 4.341, 19.145], [9.454, 5.742, 21.831], [7.494, 9.488, 19.248], [0.568, 0.666, 17.808], [9.803, 6.855, 15.672], [2.486, 1.398, 17.38], [4.082, 4.245, 19.175], [9.453, 4.371, 23.303], [2.454, 0.327, 19.614], [9.135, 1.533, 17.77], [5.954, 9.623, 23.303], [0.765, 4.267, 19.276], [9.601, 6.682, 17.541], [4.204, 3.077, 22.931], [3.606, 8.912, 15.079], [8.105, 5.294, 17.465], [0.139, 4.341, 15.079], [7.01, 5.462, 14.015], [6.534, 7.804, 14.559], [1.78, 7.175, 13.988], [6.092, 6.938, 16.911], [4.0, 1.167, 14.852], [5.991, 1.495, 15.538], [4.548, 3.578, 12.113], [10.403, 9.589, 15.504], [5.418, 4.753, 15.175], [7.559, 2.249, 13.689], [2.409, 2.857, 15.953]]}, "run_times": ["melt and quench of 2 cells with the learned potential PET-MAD, 64 runs (158 atoms): 1,926 to 5,491 s each on 4 vCPUs (AMD EPYC, Intel Xeon).", "r²SCAN relaxation, 122 runs (158 atoms): 113 to 1,238 s each on 16 vCPUs (AMD EPYC, Intel Xeon).", "HSE06 single point, 3 runs (158 atoms): 436 to 869 s each on 16 vCPUs (AMD EPYC, Intel Xeon)."]}